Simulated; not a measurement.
{"property": "capture of carriers at a defect's level", "host": "β-Si₃N₄", "formula": "Si3N4", "space_group": "P6_3/m", "defect": "Al on a site of Si next to C on a site of Si", "symbol": "Al_Si–C_Si", "level": "(0/-1)", "method": "Every value is calculated by DFT, and not measured, in our plane-wave PAW DFT code. Each is under its method's name: the screened hybrid HSE06; DD-r²SCAN, which is r²SCAN with a share of 1/ε∞ = 0.248 of unscreened exact exchange; the middle-range hybrid HISS; or plain r²SCAN, whose gap is too narrow. The cell has 168 sites, on r²SCAN's lattice, with one mean-value k-point and smooth cutoffs centred on 480 eV (HSE06 and HISS) and 510 eV (DD-r²SCAN and r²SCAN). Each charge's start came from a search of many sites, shapes and spins in r²SCAN and HSE06, on an earlier build. HSE06 relaxed those starts. To find two states that a downhill path joins, one charge's structure is then given the other charge and relaxed. Each method relaxed both states at those spins, and followed each along the line through the minima, with closed shells kept unpolarised. Lower electronic states were searched for at both minima's structures, and not at the other points. The points take a looser SCF tolerance than the default, which moved a test's energy by under 0.2 meV. Where the carrier leaves its orbital on the defect, the difference of the two curves is extended as a straight line. Levels have Kumagai and Oba's correction (Phys. Rev. B 89, 195205), and count from that method's own band edges. The ions beyond the cell are added, as a second vibration that a point charge displaces, to the relaxation energies, Huang–Rhys factors, light, barriers and cross-sections. Cross-sections follow Alkauskas, Yan and Van de Walle (Phys. Rev. B 90, 075202), on each method's anharmonic curves. All take HSE06's electron–phonon coupling with the bands within 26 meV of the edge, uncorrected for the cell's charge, and a point charge's Sommerfeld factor at HSE06's harmonic mean mass. That analysis is by our own code. There is no spin–orbit coupling, dispersion term, vibrational entropy or narrowing of the gap by vibrations.", "lab_check": {"result": "This kind missed most of the marks that were set before it was compared with measurements. Only its levels passed. The figures are HSE06's, mostly for Si, Ge and GaN, and no gate oxide or silicon nitride was checked.", "levels": "Passed in HSE06 and DD-r²SCAN, and missed in the other two. 55 of 57 were found, and missed by 0.13 eV on average (10% of the gap), and by up to 0.67. DD-r²SCAN's missed by 0.13, HISS's by 0.18 and r²SCAN's by 0.28. Differences within a host missed by 0.14 eV, which is 90% of their mean size, though those over 0.2 eV had the right sign in 93% of pairs. The only three in oxides (Ga₂O₃ and ZnO) were all about 0.4 eV too shallow (34 to 71% of their depth). HSE06's gaps of GaN and AlN are 8% too narrow, and the other hybrids' 5 to 16% too wide. Oxides' gaps may be further off.", "relaxation_energies": "Missed. 20 were too large by 0.17 eV on average (53% of the measured mean), as an offset and not a factor, and the other hybrids' were larger still. In GaN about 0.07 eV of that comes from how the measured ones are defined. Changes within a host were good to 28%, and those over 0.1 eV had the right sign in 96% of pairs. Ten phonon energies were 37% too low, largely as they leave out the ions beyond the cell.", "light": "Missed. All 16 energies were too low, by 0.45 eV on average (17%; DD-r²SCAN's missed by 12% and HISS's by 11%) and by up to 1.3 in ZnO, though changes over 0.2 eV within a host all had the right sign. Ten widths in GaN were within 11% on average, but their order was unreliable.", "cross_sections": "Missed badly. 30 of 44 got a value. The 16 that release under three times their relaxation energy were off by a median factor of 10, and by up to 10⁵. The other 14 were off by a median factor of about 6,000, and by up to 10¹⁰ or more, nearly all too low, as were all 7 at attractive centres.", "barriers": "Missed. The cross-sections' own had a value for only 11, which missed by 0.02 eV on average, or as much as their size. Of the 16 classical barriers on the curves, 8 were under 0.1 eV, and the rest were 0.12 to 2.3 eV. So a high barrier or a small cross-section here doesn't show that the real capture is slow."}, "known_error": "A random sample, of 69 levels of 25 defects, was repeated in HSE06 in a cell about twice as large, at one k-point. In gaps over 2 eV the levels moved by 0.3% of the gap on average, the relaxation energies by 1.5% of their mean and the barriers by 5% of theirs. In narrower gaps those were 1.3%, 7% and 27%, the last mostly in a few cases. Cross-sections typically moved under twofold, but at worst by over 10⁵ (in Ge). By the later, fuller set of those repeats, about one in nine distances between the minima, and one in seven Huang–Rhys factors, moved by 10% or more. Searching 26 crossings in all coordinates changed their barriers by about 20% of their mean, and lowered 5 by over 0.1 eV. In a small cell, VASP's HSE06 repeated 172 sums of the two relaxation energies to 0.3% of their mean in the wider gaps, and to 0.5% in the narrower. In one more it ended in another electronic state, and was 55% higher. A barrier that rests on an extended curve is rough. Searching 61 defects again, with three times the random moves, found a lower state at 7 of their 183 stable charges (4%).", "definitions": "Q is the mass-weighted distance along the straight line from the higher charge's minimum (x = 0) to the lower's (x = 1). A charge's relaxation energy is its energy at the other's structure above its own minimum. Its phonon energy is from the cell's curvature along Q about that minimum, and its Huang–Rhys factor counts the phonons in its relaxation. A barrier on the curves is the least classical energy at which the two states meet, with the carrier at its band's edge. Tunnelling or a crossing off the line can make a real activation energy far lower, and a repulsive centre's field adds to it. Marcus's is (released − λ)²/4λ, for the mean relaxation energy λ, where the two are within twofold. A capture is inverted if it releases more than the final charge's relaxation energy. Light's energies are vertical ones, between the level and that band's edge. They're given where they lie in the gap and both charges keep the carrier on the defect, and don't show that it glows. A width is at half height, for a Gaussian. It takes one vibration along the line for all those in the cell, and so is narrower than they would give wherever soft and stiff ones both take part. A cross-section is for direct capture by many phonons alone, into one final structure, and is the coefficient over √(3kT/m), with the density-of-states mass. It leaves out capture through excited or hydrogen-like states, other vibrations, Auger capture and light, so a real one can be far larger. The carrier is taken to be in its band, though many oxides trap holes by themselves. A host's atom between the sites, with an empty site beside it, has sometimes just swung aside by about 1 Å, with its bonds whole. A small v is a vacancy.", "notes_with_values_in_HSE06_unless_they_name_another_method": ["Some of these results are doubtful; see the notes after them."], "band_gap_eV": {"HSE06": 5.77, "DD-r²SCAN": 6.95, "HISS": 6.62, "r²SCAN": 4.99}, "level_above_valence_band_eV": {"HSE06": 0.85, "DD-r²SCAN": 1.45, "HISS": 1.33, "r²SCAN": 0.36}, "distance_between_the_minima_u½Å": {"HSE06": 1.12, "DD-r²SCAN": 1.18, "HISS": 1.19, "r²SCAN": 0.97}, "longest_move_of_an_atom_Å": {"HSE06": 0.11, "DD-r²SCAN": 0.12, "HISS": 0.13, "r²SCAN": 0.09}, "part_of_each_relaxation_energy_from_ions_beyond_the_cell_eV": 0.21, "states": [{"charge": 0, "net_spin_μB": 1, "structure_in_HSE06": "One Al lies on a 4-fold site of Si, with 4 N at 1.81 to 1.95 Å. One C lies on a 4-fold site of Si, with 4 N at 1.50 to 1.54 Å. Those two atoms are 3.04 Å apart.", "relaxation_is_a_rough_one_from_an_extended_curve_in": "HSE06 and r²SCAN", "relaxation_energy_eV": {"HSE06": 0.74, "DD-r²SCAN": 0.88, "HISS": 0.94, "r²SCAN": 0.61}, "phonon_energy_meV": {"HSE06": 61, "DD-r²SCAN": 64, "HISS": 65, "r²SCAN": 52}, "Huang_Rhys_factor": {"HSE06": 10.0, "DD-r²SCAN": 12.0, "HISS": 13.0, "r²SCAN": 9.3}}, {"charge": -1, "net_spin_μB": 0, "structure_in_HSE06": "One Al lies on a 4-fold site of Si, with 4 N at 1.83 to 1.86 Å. One C lies on a 4-fold site of Si, with 4 N at 1.45 to 1.57 Å. Those two atoms are 2.88 Å apart.", "relaxation_energy_eV": {"HSE06": 0.92, "DD-r²SCAN": 1.03, "HISS": 1.06, "r²SCAN": 0.75}, "phonon_energy_meV": {"HSE06": 72, "DD-r²SCAN": 74, "HISS": 75, "r²SCAN": 72}, "Huang_Rhys_factor": {"HSE06": 12.0, "DD-r²SCAN": 13.0, "HISS": 13.0, "r²SCAN": 9.1}}], "electron_capture": {"reaction": "Al_Si–C_Si(0) + e⁻ → Al_Si–C_Si(-1)", "centre": "neutral", "energy_released_eV": {"HSE06": 4.92, "DD-r²SCAN": 5.5, "HISS": 5.3, "r²SCAN": 4.63}, "barrier_on_the_curves_eV": {"HSE06": "over 2.5", "DD-r²SCAN": "over 2.5", "HISS": "over 2.5", "r²SCAN": "over 2.5"}, "Marcus's_barrier_eV": {"HSE06": "over 2.5", "DD-r²SCAN": "over 2.5", "HISS": "over 2.5", "r²SCAN": "over 2.5"}, "emitted_light_eV": {"HSE06": 4.0, "DD-r²SCAN": 4.47, "HISS": 4.23, "r²SCAN": 3.88}, "its_width_at_0_K_eV": {"HSE06": 0.66, "DD-r²SCAN": 0.69, "HISS": 0.7, "r²SCAN": 0.64}, "absorbed_light_that_frees_the_carrier_eV": {"DD-r²SCAN": 6.39, "HISS": 6.24}, "doubts_on_the_cross_section": "In HSE06 the capture releases over three times its relaxation energy, where one vibration gives far too little, and other routes usually take over. The coupling along the line is very weak, as it is where symmetry forbids it, so other vibrations, or a band just past the edge, may carry the capture.", "direct_multiphonon_cross_section_at_300_K_cm²": {"HSE06": "under 1e-24", "DD-r²SCAN": "under 1e-24", "HISS": "under 1e-24", "r²SCAN": "under 1e-24"}, "in_HSE06": {"coupling_eV_per_u½Å": 0.0003, "coupling_taken_at": "Al_Si–C_Si(0)", "Sommerfeld_factor_at_300_K": 1.0}}, "hole_capture": {"reaction": "Al_Si–C_Si(-1) + h⁺ → Al_Si–C_Si(0)", "centre": "attractive", "energy_released_eV": {"HSE06": 0.85, "DD-r²SCAN": 1.45, "HISS": 1.33, "r²SCAN": 0.36}, "barrier_rests_on_an_extended_curve_in": "HSE06, DD-r²SCAN, HISS and r²SCAN", "barrier_on_the_curves_eV": {"HSE06": 0.0, "HISS": 0.05, "r²SCAN": 0.03}, "Marcus's_barrier_eV": {"HSE06": 0.0, "DD-r²SCAN": 0.06, "HISS": 0.03, "r²SCAN": 0.04}, "emitted_light_eV": {"DD-r²SCAN": 0.56, "HISS": 0.38}, "absorbed_light_that_frees_the_carrier_eV": {"HSE06": 1.77, "DD-r²SCAN": 2.48, "HISS": 2.39, "r²SCAN": 1.11}, "doubts_on_the_cross_section": "A value over 4.2e-14 cm² passes what s-wave scattering allows at 300 K, so it only shows that the capture is very fast.", "direct_multiphonon_cross_section_at_300_K_cm²": {"HSE06": 2.4e-13, "DD-r²SCAN": 4.4e-14, "HISS": 1.2e-13, "r²SCAN": 9.4e-14}, "its_range_among_the_hybrids_in_decades": 0.7, "in_HSE06": {"coupling_eV_per_u½Å": 0.065, "coupling_taken_at": "Al_Si–C_Si(0)", "Sommerfeld_factor_at_300_K": 21.0, "coefficient_at_300_K_cm³_per_s": 2.8e-06, "cross_section_cm²": {"150 K": 4.9e-13, "450 K": 1.6e-13}, "its_activation_energy_near_300_K_eV": -0.03}}, "agreement_between_methods": {"the_level_lies": {"in the gap's lower half": "HSE06, DD-r²SCAN, HISS and r²SCAN"}, "the_lower_barrier_on_the_curves_is": {"the hole's": "HSE06, DD-r²SCAN, HISS and r²SCAN"}, "the_electron's_capture_is": {"inverted": "HSE06, DD-r²SCAN, HISS and r²SCAN"}, "the_hole's_capture_is": {"inverted": "HSE06, DD-r²SCAN and HISS", "not inverted": "r²SCAN"}, "range_of_λ_among_the_hybrids_as_percent_of_its_mean": 18}, "atoms_in_HSE06": {"orbital_that_takes_the_carrier": "By Löwdin's projections at x = 0.5 and one k-point, which can make like atoms differ, it has 59% on N4 (mostly p), 8% on N8 (mostly p) and 8% on N9 (mostly p), and 4% on the half of the atoms that is furthest from the defect.", "bonds_and_near_distances_that_change_most_Å_from_0_to_-1": ["Si1–N4 1.848 → 1.729", "N4–Al1 1.949 → 1.857", "N4–C1 1.539 → 1.450", "N3–C1 1.520 → 1.566", "N2–C1 1.505 → 1.544", "N1–C1 1.505 → 1.542"], "columns": "atom | place at x = 0, in Å from the defect's middle | move to x = 1, in Å | moments at x = 0 and 1, in μB | Bader charges likewise", "nearest_atoms": ["Al1 | -1.51 0.20 0.00 | 0.09 -0.04 0.00 | 0.02 0.00 | 2.51 2.51", "C1 | 1.51 -0.20 0.00 | -0.08 -0.06 0.00 | 0.02 0.00 | 1.22 1.22", "N1 | 2.20 -0.61 1.27 | 0.00 -0.01 0.02 | 0.03 0.00 | -1.85 -1.90", "N2 | 2.20 -0.62 -1.26 | 0.00 -0.01 -0.02 | 0.03 0.00 | -1.85 -1.90", "N3 | 1.27 1.31 0.00 | -0.03 -0.01 0.00 | 0.00 0.00 | -1.89 -1.92", "N4 | 0.12 -0.87 0.00 | -0.01 -0.01 0.00 | 0.65 0.00 | -1.35 -1.86", "N5 | -1.55 1.13 -1.55 | 0.00 -0.01 0.00 | 0.01 0.00 | -2.40 -2.41", "N6 | -1.55 1.13 1.55 | 0.00 -0.01 0.00 | 0.01 0.00 | -2.40 -2.41", "N7 | -2.94 -0.95 0.00 | 0.01 0.01 0.00 | 0.00 0.00 | -2.39 -2.39", "Si1 | -0.29 -2.67 0.01 | 0.02 0.11 0.00 | 0.03 0.00 | 3.17 3.18", "N8 | -0.18 -0.92 -2.81 | 0.00 0.00 -0.10 | 0.07 0.00 | -2.35 -2.40", "N9 | -0.18 -0.92 2.81 | 0.00 0.00 0.10 | 0.07 0.00 | -2.35 -2.40"]}, "curves_in_HSE06": {"columns": "x | Q in u½Å | the cell's energy in eV above its own minimum, of Al_Si–C_Si(0) | of Al_Si–C_Si(-1). Brackets mark a point that the curve leaves out, as one charge's electrons are changing their state there or before it, and a dash one that wasn't obtained.", "points": ["-2.23 | -2.50 | 2.587 | 6.331", "-1.62 | -1.81 | 1.390 | 4.340", "-1.05 | -1.17 | 0.594 | 2.769", "-0.50 | -0.57 | 0.140 | 1.560", "0.00 | 0.00 | 0.000 | 0.718", "0.25 | 0.28 | 0.035 | 0.412", "0.50 | 0.56 | 0.137 | 0.187", "0.75 | 0.84 | 0.300 | 0.048", "1.00 | 1.12 | (0.499) | 0.000", "1.43 | 1.60 | (0.735) | 0.151", "1.85 | 2.08 | – | 0.616", "2.27 | 2.54 | – | 1.418", "2.68 | 3.01 | – | 2.622"]}, "host_crystal": {"primitive_cell_Å": ["0.0000 0.0000 -2.9061", "3.8027 -6.5865 0.0000", "-7.6055 0.0000 0.0000"], "supercell_matrix": [[0, 2, 1], [0, 1, -1], [-4, -1, 0]], "nearest_image_Å": 13.2, "means_over_directions_in_r²SCAN": {"optical_permittivity": 4.02, "static_permittivity": 7.75, "mean_longitudinal_optical_phonon_meV": 130}, "masses_of_one_band_and_valley_in_HSE06": {"electron": {"density_of_states": 0.71, "harmonic_mean": 0.47}, "hole": {"density_of_states": 1.0, "harmonic_mean": 0.96}}}, "notes_on_the_results": {"notes_with_values_in_HSE06_unless_they_name_another_method": ["This Al_Si–C_Si(0) lies 0.51 eV above the lowest that was found at that charge, and so is metastable. The level between the two charges' lowest states is at 1.35 eV from the valence band's edge."]}, "run_times": ["HSE06 relaxation and search for lower electronic states in our DFT code, 4 runs (168 atoms): 16 to 26 s each on one H100.", "HSE06 in our DFT code: both charges' relaxations, the points of both curves, and the searches for lower electronic states (168 atoms): 122 s on one H100.", "HSE06 relaxation of the perfect supercell, and band edges in the primitive cell, in our DFT code (168 atoms): 27 s on one H200.", "HSE06 electron–phonon couplings with the band edges in our DFT code (168 atoms): 110 s on one H100.", "DD-r²SCAN in our DFT code: both charges' relaxations, the points of both curves, and the searches for lower electronic states (168 atoms): 165 s on one H100.", "DD-r²SCAN relaxation of the perfect supercell, and band edges in the primitive cell, in our DFT code (168 atoms): 17 s on one H200.", "HISS in our DFT code: both charges' relaxations, the points of both curves, and the searches for lower electronic states (168 atoms): 173 s on one H100.", "HISS relaxation of the perfect supercell, and band edges in the primitive cell, in our DFT code (168 atoms): 37 s on one H200.", "r²SCAN in our DFT code: both charges' relaxations, the points of both curves, and the searches for lower electronic states (168 atoms): 610 s on 32 vCPUs (AMD EPYC 9755).", "r²SCAN relaxation of the perfect supercell, and band edges in the primitive cell, in our DFT code (168 atoms): 12 s on 32 vCPUs (AMD EPYC)."]}